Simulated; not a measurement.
{"material": "amorphous Be₀.₈Y₀.₂O₁.₁ on GaAs", "family": "amorphous insulators on silicon, germanium and other cubic channels", "design": {"channel": "GaAs", "host": "Be", "guest": "Y", "share": 0.2, "nitrogen": 0}, "what": "one cell of amorphous Be₀.₈Y₀.₂O₁.₁", "formula": "Be48Y12O66", "method": "Quenched from the melt with the learned potential PET-MAD, which also gave the vibrations, and relaxed with its cell in r²SCAN (our DFT code). The gap with vibrations is from one snapshot, so its difference from the gap at rest is noisy. A gap is at Γ. It passes over one filled level for every 20 anions, and up to as many empty ones that are spread over fewer than ten atoms. The optical permittivity is from r²SCAN in VASP.", "check_against_measurements": {"summary": "This method failed its check, against internal photoemission from one group on 12 channels and photoemission from seven groups on silicon. Between channels, a change in the insulator's conduction edge over the channel's valence edge was 0.68 eV off (root mean square), where 0.5 was allowed and predicting no change gives 0.70. A change of insulator was 0.69 eV off for electrons, against 0.64, and 0.87 for holes, against 0.92. Without silica, both were about twice as far off as predicting no change. Against internal photoemission, the conduction edges of insulators other than silica lay 0.5 eV too low on silicon, on average, and 0.5 eV too high on germanium. Barriers for holes were 0.7 eV too high on average, and Al₂O₃'s and HfO₂'s on silicon 0.9 to 2.3 eV too high. Nine of the alloy channels weren't compared, SiGe among them. The channel's gap, which the barrier for electrons subtracts, is unchecked, as are the density, the permittivity and the bonds.", "properties": {}}, "caveats": ["By our own rule, a cell is partly crystallised if its cations' strongest Bragg peak is over half a perfect crystal's. Glassy ones have 0.15 to 0.4 of it, and some lie between.", "The hybrid's gaps of these glasses can miss those of real films by about 2 eV either way. Silica's is 9.9 eV against a measured 8.9 (Afanas'ev and Stesmans, 2000)."], "quench_ps": 15.3, "partly_crystallised": false, "density_g_cm3": 3.441, "optical_permittivity_zz": 3.055, "gap_ev": {"r2scan": 4.873, "hse06": 5.992, "dielectric_dependent_pbe0": 7.481, "dielectric_dependent_pbe0_with_vibrations": 7.209}, "cations": {"Be": {"anions_around": 3.667, "median_bond_angstrom": 1.618}, "Y": {"anions_around": 7.417, "median_bond_angstrom": 2.355}}, "largest_force_left_ev_angstrom": 0.046, "structure_from_learned_potential": {"lattice_angstrom": [[10.755, 0.0, 0.0], [0.0, 10.755, 0.0], [0.0, 0.0, 10.755]], "sites_fractional": [["Y", 0.6595, 0.1564, 0.6238], ["O", 0.0941, 0.9904, 0.0675], ["Be", 0.3955, 0.4641, 0.7082], ["O", 0.9958, 0.6055, 0.8512], ["Be", 0.3872, 0.2195, 0.7635], ["Be", 0.8231, 0.6045, 0.5768], ["Y", 0.2755, 0.3069, 0.9683], ["Be", 0.6096, 0.9762, 0.8579], ["Be", 0.8814, 0.0138, 0.5173], ["O", 0.6129, 0.7655, 0.347], ["O", 0.8943, 0.4597, 0.5626], ["O", 0.1771, 0.0984, 0.4599], ["Be", 0.065, 0.3792, 0.1014], ["Be", 0.5175, 0.8807, 0.3674], ["O", 0.0066, 0.4913, 0.04], ["Be", 0.0195, 0.2517, 0.8884], ["O", 0.2379, 0.86, 0.4798], ["Y", 0.8259, 0.5007, 0.3408], ["O", 0.5379, 0.6643, 0.1302], ["Be", 0.3142, 0.7484, 0.5345], ["O", 0.3383, 0.8809, 0.0745], ["O", 0.113, 0.3694, 0.8518], ["O", 0.1142, 0.7098, 0.6511], ["Be", 0.8538, 0.7, 0.0757], ["O", 0.3868, 0.5242, 0.2609], ["O", 0.0159, 0.1117, 0.8331], ["Be", 0.5883, 0.2464, 0.9684], ["O", 0.1786, 0.3843, 0.1891], ["O", 0.5416, 0.9466, 0.4956], ["O", 0.5764, 0.2048, 0.1082], ["O", 0.2712, 0.6202, 0.4915], ["Be", 0.8395, 0.627, 0.8363], ["Be", 0.9998, 0.701, 0.7417], ["O", 0.6099, 0.9667, 0.716], ["O", 0.8595, 0.6928, 0.69], ["O", 0.7907, 0.6721, 0.2021], ["Be", 0.3988, 0.9324, 0.205], ["Be", 0.4452, 0.1377, 0.1673], ["O", 0.4415, 0.1561, 0.6429], ["O", 0.0458, 0.5122, 0.3747], ["O", 0.3213, 0.3492, 0.76], ["O", 0.3362, 0.1196, 0.0643], ["Be", 0.0543, 0.8382, 0.1635], ["O", 0.1796, 0.9804, 0.6749], ["Be", 0.1404, 0.9652, 0.5349], ["Y", 0.9307, 0.9314, 0.9463], ["O", 0.1595, 0.7773, 0.2548], ["Y", 0.8015, 0.8307, 0.3631], ["Be", 0.2566, 0.8706, 0.3309], ["O", 0.7822, 0.7076, 0.9504], ["Be", 0.7686, 0.3502, 0.8325], ["O", 0.1135, 0.2212, 0.6612], ["Be", 0.2391, 0.9996, 0.0993], ["O", 0.5117, 0.4353, 0.0642], ["Be", 0.5077, 0.3237, 0.1467], ["Be", 0.2785, 0.6796, 0.8687], ["Y", 0.404, 0.2411, 0.461], ["Y", 0.6883, 0.1628, 0.2816], ["O", 0.876, 0.671, 0.452], ["O", 0.7816, 0.9005, 0.5672], ["O", 0.6027, 0.2268, 0.4455], ["O", 0.5225, 0.5335, 0.754], ["O", 0.7302, 0.0093, 0.9264], ["Be", 0.0228, 0.1243, 0.1056], ["Be", 0.9595, 0.1802, 0.7107], ["O", 0.9048, 0.3092, 0.7792], ["O", 0.8399, 0.304, 0.2867], ["Be", 0.0241, 0.4733, 0.8965], ["Be", 0.1277, 0.3979, 0.334], ["O", 0.3022, 0.5875, 0.7479], ["O", 0.2565, 0.3747, 0.3993], ["O", 0.4631, 0.9696, 0.8889], ["Be", 0.3134, 0.3967, 0.2632], ["Be", 0.2753, 0.4708, 0.5063], ["O", 0.0325, 0.1322, 0.2603], ["Be", 0.4343, 0.661, 0.7436], ["Be", 0.1415, 0.855, 0.7436], ["Be", 0.8437, 0.3688, 0.6576], ["O", 0.2115, 0.6272, 0.9881], ["O", 0.7255, 0.2573, 0.9352], ["O", 0.7, 0.3433, 0.6864], ["O", 0.5057, 0.0245, 0.2452], ["Y", 0.3193, 0.6853, 0.151], ["O", 0.2534, 0.8258, 0.8345], ["O", 0.0552, 0.2488, 0.0341], ["Be", 0.1528, 0.1014, 0.7575], ["Be", 0.515, 0.5276, 0.1892], ["O", 0.4124, 0.4358, 0.5572], ["Be", 0.1073, 0.2056, 0.5203], ["Be", 0.1561, 0.0816, 0.3199], ["O", 0.9968, 0.9121, 0.517], ["O", 0.8268, 0.0445, 0.3687], ["Y", 0.5986, 0.5959, 0.9459], ["Be", 0.6538, 0.4908, 0.6959], ["O", 0.9436, 0.8913, 0.2364], ["O", 0.2531, 0.0023, 0.2547], ["O", 0.9942, 0.7492, 0.0574], ["O", 0.4322, 0.7489, 0.6186], ["O", 0.8719, 0.1326, 0.6043], ["O", 0.4737, 0.2204, 0.8898], ["O", 0.6244, 0.5214, 0.294], ["O", 0.3938, 0.8233, 0.3061], ["Be", 0.029, 0.4355, 0.5092], ["Be", 0.6411, 0.9079, 0.5905], ["Be", 0.643, 0.6718, 0.2326], ["O", 0.0375, 0.2981, 0.4355], ["Be", 0.0634, 0.6312, 0.9979], ["O", 0.6798, 0.5654, 0.5677], ["Y", 0.079, 0.7104, 0.4371], ["O", 0.1505, 0.4571, 0.6047], ["O", 0.7526, 0.5048, 0.8275], ["O", 0.4392, 0.7173, 0.8881], ["O", 0.4117, 0.278, 0.2423], ["O", 0.8667, 0.093, 0.1025], ["Be", 0.7705, 0.1292, 0.9943], ["Be", 0.3923, 0.0931, 0.9281], ["O", 0.2779, 0.1315, 0.8339], ["Y", 0.3965, 0.9529, 0.6805], ["Be", 0.8958, 0.8392, 0.644], ["Be", 0.3756, 0.8537, 0.9302], ["Be", 0.956, 0.2384, 0.3331], ["Be", 0.1975, 0.5928, 0.6492], ["Be", 0.9168, 0.0302, 0.2467], ["Be", 0.1726, 0.3528, 0.7147], ["Y", 0.5143, 0.5937, 0.4582], ["O", 0.99, 0.8536, 0.7708]]}, "structure_after_r2scan": {"lattice_angstrom": [[10.73, -0.114, -0.093], [-0.114, 10.653, -0.143], [-0.093, -0.143, 10.792]], "sites_fractional": [["Y", 0.6542, 0.1541, 0.6037], ["O", 0.0894, 0.9781, 0.0865], ["Be", 0.3886, 0.4665, 0.7021], ["O", 0.9886, 0.5907, 0.8453], ["Be", 0.3904, 0.2216, 0.7596], ["Be", 0.8178, 0.5967, 0.5737], ["Y", 0.3076, 0.331, 0.9807], ["Be", 0.6084, 0.9746, 0.8477], ["Be", 0.8874, 0.0274, 0.5386], ["O", 0.6079, 0.7255, 0.3486], ["O", 0.8882, 0.4593, 0.5568], ["O", 0.2088, 0.1206, 0.4667], ["Be", 0.0684, 0.3837, 0.0942], ["Be", 0.5263, 0.8452, 0.3741], ["O", 0.99, 0.4788, 0.0292], ["Be", 0.0599, 0.2289, 0.926], ["O", 0.2425, 0.8668, 0.4768], ["Y", 0.8112, 0.4908, 0.34], ["O", 0.5369, 0.6698, 0.1247], ["Be", 0.3113, 0.7506, 0.5287], ["O", 0.3384, 0.8854, 0.074], ["O", 0.1232, 0.3548, 0.872], ["O", 0.0998, 0.71, 0.6447], ["Be", 0.8543, 0.6886, 0.0786], ["O", 0.3889, 0.5432, 0.2705], ["O", 0.0209, 0.1133, 0.8453], ["Be", 0.596, 0.2483, 0.9671], ["O", 0.1891, 0.4283, 0.1713], ["O", 0.5969, 0.9301, 0.467], ["O", 0.5862, 0.2335, 0.1087], ["O", 0.2591, 0.6201, 0.4905], ["Be", 0.8328, 0.6163, 0.8414], ["Be", 0.9925, 0.6877, 0.7405], ["O", 0.5986, 0.9643, 0.7046], ["O", 0.8426, 0.6806, 0.699], ["O", 0.7861, 0.6644, 0.2023], ["Be", 0.4099, 0.9435, 0.2024], ["Be", 0.4517, 0.1597, 0.1563], ["O", 0.4423, 0.1576, 0.6341], ["O", 0.0345, 0.5112, 0.3696], ["O", 0.3249, 0.3528, 0.7645], ["O", 0.3356, 0.1296, 0.0584], ["Be", 0.0544, 0.8385, 0.1707], ["O", 0.168, 0.9772, 0.6722], ["Be", 0.1541, 0.9808, 0.5291], ["Y", 0.9254, 0.9238, 0.9585], ["O", 0.169, 0.7785, 0.2531], ["Y", 0.7848, 0.8316, 0.3779], ["Be", 0.2656, 0.8765, 0.329], ["O", 0.7808, 0.7043, 0.9536], ["Be", 0.7667, 0.3518, 0.8248], ["O", 0.1133, 0.2189, 0.6726], ["Be", 0.2391, 0.0041, 0.104], ["O", 0.4761, 0.4468, 0.0547], ["Be", 0.5351, 0.3556, 0.1711], ["Be", 0.2726, 0.6823, 0.8609], ["Y", 0.3989, 0.2383, 0.4469], ["Y", 0.6998, 0.1482, 0.2662], ["O", 0.8693, 0.6741, 0.4576], ["O", 0.8013, 0.9002, 0.5896], ["O", 0.5988, 0.2202, 0.4274], ["O", 0.5178, 0.5399, 0.7398], ["O", 0.7325, 0.0005, 0.9127], ["Be", 0.011, 0.1134, 0.1286], ["Be", 0.9643, 0.1964, 0.7299], ["O", 0.911, 0.3393, 0.7799], ["O", 0.8462, 0.2989, 0.2888], ["Be", 0.9982, 0.4418, 0.8781], ["Be", 0.137, 0.4387, 0.3075], ["O", 0.2971, 0.5939, 0.7378], ["O", 0.2436, 0.3808, 0.3834], ["O", 0.4661, 0.9728, 0.8905], ["Be", 0.3191, 0.4085, 0.2589], ["Be", 0.2608, 0.4652, 0.5038], ["O", 0.0346, 0.1205, 0.2818], ["Be", 0.4309, 0.6674, 0.7349], ["Be", 0.1312, 0.8509, 0.7388], ["Be", 0.8443, 0.3597, 0.6472], ["O", 0.2064, 0.6271, 0.977], ["O", 0.7293, 0.2519, 0.9212], ["O", 0.6992, 0.34, 0.6779], ["O", 0.5126, 0.0433, 0.2203], ["Y", 0.3119, 0.6875, 0.1422], ["O", 0.2494, 0.8297, 0.8293], ["O", 0.0696, 0.2385, 0.0661], ["Be", 0.152, 0.0998, 0.7585], ["Be", 0.5018, 0.5368, 0.1788], ["O", 0.3974, 0.4281, 0.5526], ["Be", 0.1133, 0.2088, 0.5314], ["Be", 0.1712, 0.0951, 0.3276], ["O", 0.015, 0.9671, 0.4849], ["O", 0.8264, 0.0452, 0.3924], ["Y", 0.5896, 0.5994, 0.9392], ["Be", 0.6491, 0.4856, 0.6892], ["O", 0.9541, 0.8704, 0.2734], ["O", 0.2621, 0.0122, 0.2587], ["O", 0.9921, 0.7409, 0.0645], ["O", 0.4314, 0.7541, 0.6098], ["O", 0.8666, 0.1456, 0.6285], ["O", 0.4783, 0.2248, 0.8883], ["O", 0.6116, 0.468, 0.2548], ["O", 0.4035, 0.8335, 0.3024], ["Be", 0.0227, 0.4275, 0.507], ["Be", 0.6556, 0.9036, 0.5927], ["Be", 0.6446, 0.6735, 0.2179], ["O", 0.0234, 0.2856, 0.46], ["Be", 0.0553, 0.6159, 0.9879], ["O", 0.6741, 0.5526, 0.5553], ["Y", 0.0681, 0.7194, 0.4246], ["O", 0.1458, 0.4521, 0.606], ["O", 0.7363, 0.501, 0.8302], ["O", 0.4369, 0.7231, 0.8821], ["O", 0.4109, 0.2933, 0.2361], ["O", 0.8655, 0.0927, 0.0868], ["Be", 0.7787, 0.1269, 0.9756], ["Be", 0.3936, 0.099, 0.9263], ["O", 0.2877, 0.1217, 0.8209], ["Y", 0.3815, 0.9598, 0.6946], ["Be", 0.8675, 0.8237, 0.6867], ["Be", 0.3769, 0.858, 0.9316], ["Be", 0.9565, 0.2328, 0.346], ["Be", 0.1895, 0.5956, 0.6389], ["Be", 0.9642, 0.0006, 0.3469], ["Be", 0.1749, 0.35, 0.7278], ["Y", 0.5009, 0.5801, 0.458], ["O", 0.982, 0.8452, 0.7783]]}, "run_times": ["r²SCAN and HSE06 on the channel's crystal in our DFT code (8 atoms): 46 s on 16 vCPUs (Intel Xeon).", "melt, quench and vibrations of the glass with PET-MAD, 6 runs (126 atoms): 1,318 to 4,659 s each on 4 vCPUs (AMD EPYC, Intel Xeon).", "r²SCAN relaxation of the glass in our DFT code, 6 runs (126 atoms): 101 to 212 s each on 16 vCPUs (AMD EPYC, Intel Xeon).", "levels of the glass in our DFT code, once with HSE06 and twice with dielectric-dependent PBE0, 6 runs (126 atoms): 163 to 293 s each on 16 vCPUs (AMD EPYC, Intel Xeon).", "melt and quench of the insulator on the channel with PET-MAD, 10 runs (268 atoms): 746 to 2,646 s each on 16 vCPUs (AMD EPYC, Intel Xeon).", "r²SCAN relaxation of the stack in our DFT code, 10 runs (268 atoms): 151 to 415 s each on 16 vCPUs (AMD EPYC, Intel Xeon)."]}